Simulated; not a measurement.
{"material": "amorphous SiO₂/largely crystalline HfO₂ with an oxide layer of 75% Al and 25% Gd", "family": "dipole layers between amorphous silica and largely crystalline hafnia", "design": {"dopant": "Al", "codopant": "Gd", "share": 25}, "added_cations_1e14_per_cm2": {"Al": 5.44, "Gd": 1.81}, "method": "Learned potentials made this structure. NEP89 quenched the two films, and PET-MAD relaxed them, and then, with every mass set to 25 u, melted the middle of the stack at 5000 K, held it at 3200 K for 4.5 ps, cooled it to 1400 K in 9 ps and then to 100 K, and relaxed it. r²SCAN in VASP at 420 eV (PAW, Γ point, dipole correction) then relaxed it for up to 12 steps, towards 0.12 eV/Å. Atoms tagged 0 stayed where the potentials put them, and those tagged 2 moved as one body. A threshold shift is the vacuum step of a blank, which is the same stack with a layer of HfO₂, less this stack's. The learned potential is poor for open 4f shells, so it melted Y in place of Gd, and only the DFT relaxation tells the two apart. There Gd is trivalent, with its 4f electrons held in the core, so their levels are left out of the gap. Our DFT code has no PAW file of Eu, Gd or Yb with 4f in the core, so VASP calculated these cells. The undoped ones are our DFT code's.", "check_against_measurements": "This method missed its check: for six elements, differences between mean shifts were 0.32 V off, where 0.25 was allowed and predicting no change gives 0.44. That supports a large change's direction, and not its size. The other quantities are unchecked. Measured with Al alone, in other stacks: +40 mV for each 10¹⁴/cm² (Suarez-Segovia et al., IEEE Electron Device Letters), and +0.12 V for 0.56 nm of its oxide (Zheng et al., IEEE Transactions on Electron Devices, 2022). Measured with Gd alone, in other stacks: about −0.35 V from a cap of unknown dose, though +0.11 V without the gate's silicon overlayer (Caraveo-Frescas et al., Applied Physics Letters, 2012).", "limits": "There is no silicon channel, gate metal or fixed charge, and the layer was put at the interface by hand. The potentials have no explicit long-range electrostatics. PET-MAD's energies favour large dipoles more than r²SCAN's do, so it probably exaggerates differences between layers. The slab's free faces can set its gap. The melt's height is fixed by an assumed volume for each oxide, which the added thickness mostly repeats.", "note": "This is one small glass. Its step scatters from glass to glass by 0.6 to 1.2 V, depending on the layer, so only the mean of many is a prediction. A state's shares are of its weight inside VASP's PAW spheres, and another division would give other shares.", "zero_of_the_shifts": "The blank only adds HfO₂ to HfO₂, which should shift nothing, yet its vacuum step lies 0.26 ± 0.05 V from that of the stack with no layer, for an unknown cause. So the zero of these shifts is unsure by about that much, and those from the blank were mostly more negative than the measured ones. This layer's mean shift is negative from the blank and positive from the stack with no layer, so the calculation doesn't show which way it moves a threshold.", "threshold_shift_of_all_cells_V": {"mean": -0.094, "standard_error": 0.076, "cells": 127, "mean_from_the_stack_with_no_layer": 0.171}, "r2SCAN": {"vacuum_step_hafnia_less_silica_eV": -0.188, "slab_gap_eV": 3.877, "highest_filled_state_shares": {"O": 0.94, "Si": 0.0, "Hf": 0.06, "Al": 0.0, "Gd": 0.0}, "lowest_empty_state_shares": {"O": 0.17, "Si": 0.02, "Hf": 0.7, "Al": 0.01, "Gd": 0.1}, "threshold_shift_V": -1.2, "largest_force_left_eV_per_angstrom": 0.12, "dopants": {"Al": {"effective_coordination_number": 3.87, "oxygen_bond_angstrom": 1.767, "share_of_its_oxygens_on_Si": 0.43, "share_of_its_oxygens_on_Hf": 0.61}, "Gd": {"effective_coordination_number": 5.48, "oxygen_bond_angstrom": 2.322, "share_of_its_oxygens_on_Si": 0.18, "share_of_its_oxygens_on_Hf": 0.82}}, "Si_O_Si_bridges": 41, "oxygens_on_one_Si": 14, "O_O_bonds": 0}, "structure_from_the_learned_potentials": {"cell_angstrom": [10.5, 10.5, 29.0], "elements": "O O O Si O O Si Si O O O O O O Si O O Si Si O O O Si O O Si Si Si Si O O O Si Si O O O O O O O O O Si O Si O O O O O O Si Si Si O Si O Si O Si O O Si O Si Si O O O O O O O Hf O O O Hf O O O Hf O O O O Hf Hf Hf O Hf Hf Hf O Hf Hf O Hf O Hf Hf O O O Hf Hf O O O O O Hf O O O Hf O O O Hf Hf O Hf O Hf Hf O O O O O O O O O Hf O O O O O O O Al Al Al O O O O Al Al Al Gd O Gd O O O O O O O", "tags": "00101011101100111000011000001111010101111000110011001100011111110000110021212221121112122211212111211121221221111212221222212111111222112222121211111111111111111111", "positions_angstrom": [[1.993, 1.491, 9.064], [4.124, 2.274, 7.667], [0.806, 0.181, 11.279], [9.264, 4.665, 6.143], [8.665, 8.571, 10.005], [5.684, 2.677, 5.636], [4.901, 10.137, 9.734], [4.342, 2.391, 10.98], [8.026, 0.184, 10.761], [8.797, 4.752, 7.698], [7.131, 8.29, 12.339], [1.149, 5.744, 9.828], [2.145, 7.383, 8.128], [10.11, 0.345, 8.82], [6.381, 4.534, 11.195], [2.107, 8.776, 12.564], [3.658, 3.4, 9.876], [0.971, 0.713, 8.057], [4.201, 2.12, 6.062], [4.209, 0.537, 5.7], [8.827, 8.846, 6.153], [8.937, 5.848, 14.78], [8.773, 10.118, 9.377], [0.707, 1.694, 6.774], [6.186, 9.282, 6.132], [2.077, 8.446, 6.895], [9.853, 7.606, 6.463], [4.667, 9.713, 6.52], [3.698, 2.918, 15.988], [6.079, 6.656, 14.24], [5.336, 3.406, 11.711], [6.687, 4.547, 9.568], [0.854, 7.152, 9.092], [9.1, 3.633, 11.414], [7.365, 2.613, 7.767], [3.369, 4.118, 14.994], [4.688, 10.034, 8.109], [3.118, 1.802, 11.82], [2.062, 4.916, 12.363], [0.793, 8.251, 10.298], [3.713, 9.638, 10.755], [10.065, 7.369, 8.089], [2.804, 2.816, 5.489], [7.881, 3.848, 8.684], [5.126, 1.196, 10.171], [9.953, 2.218, 13.85], [1.689, 9.894, 7.499], [1.978, 3.761, 7.766], [10.025, 4.934, 11.664], [4.478, 7.903, 12.786], [3.549, 8.567, 6.219], [7.71, 10.076, 8.156], [3.62, 9.267, 12.346], [1.056, 4.756, 11.116], [2.926, 2.761, 8.634], [8.186, 3.61, 5.47], [1.425, 3.113, 6.38], [6.059, 9.104, 10.17], [7.46, 9.113, 10.984], [10.066, 8.882, 12.724], [5.961, 7.213, 12.712], [1.047, 3.23, 10.591], [9.672, 2.354, 12.273], [0.766, 9.122, 11.68], [9.304, 6.249, 5.726], [7.235, 2.443, 6.144], [7.643, 9.903, 6.545], [7.726, 0.898, 5.854], [8.853, 3.23, 9.852], [10.462, 0.781, 14.416], [0.268, 4.088, 5.81], [0.856, 7.983, 5.911], [8.303, 4.846, 23.477], [0.383, 4.414, 16.679], [1.759, 3.093, 23.101], [8.992, 2.575, 17.371], [8.301, 1.346, 23.473], [0.287, 10.094, 21.716], [9.674, 8.343, 22.003], [3.995, 1.513, 19.796], [6.785, 1.326, 19.712], [0.285, 3.095, 21.714], [7.26, 9.368, 16.382], [6.831, 6.195, 18.981], [9.39, 4.474, 19.636], [3.01, 10.101, 21.518], [4.122, 8.414, 19.889], [1.76, 10.094, 23.104], [1.76, 6.592, 23.097], [7.01, 6.593, 23.105], [1.438, 0.418, 19.56], [5.55, 5.139, 18.04], [4.426, 8.346, 22.0], [7.356, 2.731, 16.155], [3.054, 8.346, 23.47], [5.487, 1.537, 18.353], [8.462, 7.316, 18.711], [4.168, 6.4, 17.264], [7.006, 3.093, 23.102], [6.842, 0.855, 16.875], [8.22, 2.761, 19.425], [2.769, 3.309, 19.423], [0.611, 1.345, 23.53], [1.748, 6.141, 14.863], [3.054, 4.843, 23.468], [9.673, 1.344, 22.002], [0.507, 2.27, 16.574], [5.862, 8.347, 23.53], [5.536, 3.093, 21.712], [4.28, 4.8, 19.699], [8.582, 2.579, 14.658], [1.859, 8.642, 18.22], [10.202, 10.153, 19.113], [3.012, 6.595, 21.514], [5.374, 9.032, 15.661], [5.538, 6.595, 21.715], [4.421, 1.343, 22.002], [0.613, 4.846, 23.527], [2.714, 9.149, 15.646], [8.261, 10.094, 21.519], [7.009, 10.094, 23.102], [9.672, 4.844, 22.003], [8.304, 8.344, 23.475], [10.478, 6.314, 15.796], [0.613, 8.341, 23.528], [3.134, 10.069, 19.329], [4.125, 0.061, 15.451], [0.654, 3.23, 14.388], [8.401, 9.268, 18.106], [5.071, 2.093, 15.637], [1.648, 5.021, 19.317], [8.26, 6.594, 21.519], [0.288, 6.593, 21.708], [5.862, 4.844, 23.527], [9.501, 1.336, 19.866], [10.028, 6.425, 17.834], [4.425, 4.844, 21.998], [5.86, 1.343, 23.528], [3.007, 3.089, 21.515], [3.052, 1.345, 23.478], [6.581, 3.304, 18.164], [8.258, 3.097, 21.518], [9.831, 8.312, 19.9], [5.54, 10.095, 21.709], [9.875, 9.554, 14.311], [7.338, 6.124, 15.373], [1.278, 9.269, 16.647], [5.92, 6.019, 11.632], [4.211, 0.083, 17.642], [6.607, 4.696, 16.139], [7.568, 7.328, 16.665], [1.923, 4.537, 14.051], [1.579, 1.659, 11.032], [0.148, 4.747, 18.43], [3.854, 7.216, 15.253], [8.231, 9.677, 14.814], [2.89, 6.801, 19.194], [4.086, 10.345, 13.462], [0.098, 8.426, 15.615], [7.688, 4.109, 12.032], [0.329, 0.207, 17.149], [1.191, 2.737, 18.342], [2.539, 1.751, 15.954], [3.966, 3.3, 17.603]]}, "structure_after_r2SCAN": {"cell_angstrom": [10.5, 10.5, 29.0], "elements": "O O O Si O O Si Si O O O O O O Si O O Si Si O O O Si O O Si Si Si Si O O O Si Si O O O O O O O O O Si O Si O O O O O O Si Si Si O Si O Si O Si O O Si O Si Si O O O O O O O Hf O O O Hf O O O Hf O O O O Hf Hf Hf O Hf Hf Hf O Hf Hf O Hf O Hf Hf O O O Hf Hf O O O O O Hf O O O Hf O O O Hf Hf O Hf O Hf Hf O O O O O O O O O Hf O O O O O O O Al Al Al O O O O Al Al Al Gd O Gd O O O O O O O", "tags": "00101011101100111000011000001111010101111000110011001100011111110000110021212221121112122211212111211121221221111212221222212111111222112222121211111111111111111111", "positions_angstrom": [[1.993, 1.491, 9.064], [4.124, 2.274, 7.667], [0.816, 0.181, 11.245], [9.264, 4.665, 6.143], [8.651, 8.565, 9.978], [5.684, 2.677, 5.636], [4.888, 10.15, 9.723], [4.338, 2.405, 10.981], [8.046, 0.18, 10.768], [8.797, 4.752, 7.698], [7.14, 8.265, 12.313], [1.137, 5.732, 9.783], [2.145, 7.383, 8.128], [10.11, 0.345, 8.82], [6.367, 4.539, 11.159], [2.097, 8.773, 12.53], [3.671, 3.414, 9.864], [0.971, 0.713, 8.057], [4.201, 2.12, 6.062], [4.209, 0.537, 5.7], [8.827, 8.846, 6.153], [8.899, 5.862, 14.596], [8.773, 10.121, 9.374], [0.707, 1.694, 6.774], [6.186, 9.282, 6.132], [2.077, 8.446, 6.895], [9.853, 7.606, 6.463], [4.667, 9.713, 6.52], [3.674, 2.94, 15.852], [6.022, 6.643, 14.15], [5.346, 3.408, 11.712], [6.666, 4.53, 9.536], [0.854, 7.152, 9.092], [9.107, 3.664, 11.381], [7.365, 2.613, 7.767], [3.349, 4.173, 14.894], [4.688, 10.034, 8.109], [3.1, 1.836, 11.812], [2.106, 4.956, 12.292], [0.788, 8.253, 10.276], [3.66, 9.635, 10.674], [10.065, 7.369, 8.089], [2.804, 2.816, 5.489], [7.881, 3.848, 8.684], [5.112, 1.202, 10.175], [9.963, 2.201, 13.738], [1.689, 9.894, 7.499], [1.978, 3.761, 7.766], [10.052, 4.942, 11.651], [4.461, 7.9, 12.661], [3.549, 8.567, 6.219], [7.71, 10.076, 8.156], [3.604, 9.27, 12.269], [1.076, 4.763, 11.078], [2.926, 2.761, 8.634], [8.186, 3.61, 5.47], [1.425, 3.113, 6.38], [6.048, 9.137, 10.198], [7.469, 9.112, 10.98], [10.03, 8.875, 12.645], [5.939, 7.211, 12.631], [1.058, 3.237, 10.562], [9.654, 2.343, 12.171], [0.76, 9.124, 11.649], [9.304, 6.249, 5.726], [7.235, 2.443, 6.144], [7.643, 9.903, 6.545], [7.726, 0.898, 5.854], [8.873, 3.253, 9.826], [10.464, 0.762, 14.285], [0.268, 4.088, 5.81], [0.856, 7.983, 5.911], [8.301, 4.891, 23.279], [0.297, 4.436, 16.494], [1.757, 3.138, 22.903], [8.956, 2.583, 17.235], [8.299, 1.391, 23.275], [0.286, 10.139, 21.518], [9.672, 8.388, 21.804], [3.991, 1.541, 19.624], [6.788, 1.356, 19.541], [0.284, 3.14, 21.516], [7.225, 9.381, 16.266], [6.844, 6.185, 18.781], [9.369, 4.516, 19.439], [3.008, 10.146, 21.32], [4.13, 8.472, 19.703], [1.758, 10.139, 22.905], [1.758, 6.637, 22.899], [7.008, 6.638, 22.907], [1.417, 0.443, 19.355], [5.538, 5.139, 17.887], [4.424, 8.391, 21.801], [7.345, 2.742, 16.01], [3.052, 8.391, 23.271], [5.484, 1.562, 18.2], [8.465, 7.338, 18.572], [4.178, 6.405, 17.107], [7.004, 3.138, 22.904], [6.808, 0.868, 16.705], [8.203, 2.802, 19.255], [2.759, 3.341, 19.249], [0.609, 1.39, 23.331], [1.674, 6.162, 14.756], [3.052, 4.888, 23.27], [9.672, 1.389, 21.804], [0.463, 2.292, 16.434], [5.861, 8.392, 23.332], [5.534, 3.138, 21.513], [4.276, 4.823, 19.526], [8.614, 2.588, 14.556], [1.87, 8.687, 18.033], [10.16, 10.2, 18.964], [3.01, 6.64, 21.315], [5.34, 9.047, 15.555], [5.536, 6.64, 21.517], [4.419, 1.388, 21.804], [0.611, 4.892, 23.329], [2.668, 9.238, 15.479], [8.26, 10.139, 21.32], [7.007, 10.139, 22.904], [9.67, 4.889, 21.804], [8.302, 8.389, 23.277], [10.402, 6.348, 15.646], [0.611, 8.386, 23.33], [3.119, 10.115, 19.16], [4.115, 0.092, 15.339], [0.673, 3.214, 14.239], [8.371, 9.283, 17.962], [5.05, 2.125, 15.486], [1.636, 5.022, 19.142], [8.258, 6.639, 21.321], [0.286, 6.638, 21.51], [5.86, 4.889, 23.328], [9.496, 1.396, 19.688], [10.045, 6.478, 17.683], [4.423, 4.889, 21.799], [5.858, 1.388, 23.33], [3.005, 3.134, 21.316], [3.05, 1.39, 23.279], [6.561, 3.314, 18.005], [8.256, 3.142, 21.32], [9.834, 8.346, 19.719], [5.538, 10.14, 21.511], [9.839, 9.562, 14.222], [7.32, 6.129, 15.24], [1.245, 9.325, 16.498], [5.897, 6.029, 11.542], [4.196, 0.122, 17.478], [6.613, 4.697, 15.997], [7.588, 7.344, 16.508], [1.895, 4.559, 13.97], [1.568, 1.67, 11.024], [0.138, 4.778, 18.25], [3.797, 7.24, 15.118], [8.198, 9.703, 14.708], [2.867, 6.844, 19.008], [4.121, 10.352, 13.345], [0.067, 8.449, 15.492], [7.694, 4.156, 11.979], [0.272, 0.246, 17.001], [1.192, 2.776, 18.149], [2.514, 1.78, 15.807], [3.953, 3.32, 17.457]]}, "run_times": ["melt and quench of 2 cells with the learned potential PET-MAD, 64 runs (164 atoms): 2,095 to 5,584 s each on 4 vCPUs (AMD EPYC, Intel Xeon).", "r²SCAN relaxation in VASP, 128 runs (164 atoms): 663 to 18,390 s each on 16 vCPUs (AMD EPYC, Intel Xeon).", "HSE06 single point in VASP, 4 runs (164 atoms): 1,049 to 1,639 s each on 16 vCPUs (AMD EPYC, Intel Xeon)."]}